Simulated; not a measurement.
{"formula": "MgCdTe2", "space_group": "Cm", "property": "point defect", "of": {"defect": "Mg on Cd's site", "site": ["Cd", "2a", 0.5011, 0, 0.5003]}, "method": {"name": "r²SCAN+rVV10 supercell at one k-point, searched from several starting structures in PBEsol, corrected for its size, and set against HSE06's band edges", "program": "VASP 6.6.1, with our DFT code for the band edges and the permittivity, and pydefect 0.10.1 for the correction", "known_error": "This sort of defect wasn't checked systematically, but donors' levels deeper than 0.1 eV were 0.4 eV from measured ones on average, and anion vacancies' 0.6 eV; formation energies were 0.5 eV off for Schottky and Frenkel pairs, nearly all in halides, and a like calculation of neutral oxygen vacancies was 0.8 eV off."}, "notes": ["Charges from +2 to −2 were calculated, in a supercell of 48 atoms whose images lie 12.1 Å apart. There, at one mean-value k-point, away from Γ, VASP relaxed 17 defect structures with PBEsol, and then, with r²SCAN+rVV10, the best at each charge that the defect held. A relaxation stops, often at its first step in the second functional, once it is predicted to gain under 4 meV more in the first or 8 meV in the second, and that gain is counted. One that runs out of steps may have up to 50 meV left. The size correction (after Kumagai and Oba) uses a static permittivity of 8.6 to 8.7 by axis. Of two sites it is on the one that is lowest at a charge of 0, by 0.00 eV in PBEsol. Its other charges were started only there, and on another site its levels may differ.", "An electron that might trap itself beside it wasn't sought. Only the nearest neighbours are listed, so longer bonds may be left out.", "The remaining notes are on the crystal's structure and ground state.", "The gap in r²SCAN+rVV10 is typically 20 to 30% too narrow, by our tests.", "With spin–orbit coupling a gap in r²SCAN+rVV10 is usually too narrow, so it needn't be nearer the real one than the gap without."], "caution": "Some of these results are doubtful; see the notes after them.", "structure": {"cell": {"a": 15.197, "b": 4.586, "c": 7.92, "beta": 100.07}, "sites": [["Mg", "2a", 0, 0, 0], ["Mg", "2a", 0.2507, 0, 0.7508], ["Cd", "2a", 0.5011, 0, 0.5003], ["Cd", "2a", 0.7504, 0, 0.2471], ["Te", "2a", 0.065, 0, 0.6922], ["Te", "2a", 0.3123, 0, 0.4398], ["Te", "2a", 0.5613, 0, 0.1826], ["Te", "2a", 0.814, 0, 0.9322]], "relaxed_in": "r²SCAN+rVV10", "starting_structure": "a calculated one from the Alexandria database"}, "values": {"host_band_gap_eV": 2.39, "stable_charges": [0], "transition_levels": [], "formation_energy_with_fermi_level_at_valence_band_top_eV": {"0": 0.01}, "formation_energy_with_fermi_level_in_mid_gap_eV": 0.01, "growth_for_these_energies": {"favours_the_defect": "most", "chemical_potentials_from_elements_at_0_K_eV": {"Mg": -1.02, "Cd": 0.0}, "in_equilibrium_with": ["solid CdTe from the Materials Project", "solid MgTe from the Materials Project"]}}, "ground_state": {"method": "r²SCAN+rVV10", "program": "our DFT code", "energy_above_hull_meV_per_atom": 2, "magnetic_order": "none"}, "notes_on_the_results": {"notes": ["Aligned by the mean electrostatic potential, HSE06's valence-band top lies 0.25 eV below r²SCAN+rVV10's, and its conduction-band bottom 0.10 eV above r²SCAN+rVV10's, whose gap is 2.04 eV with the supercell's settings. These values leave out spin–orbit coupling, which narrows the ground state's gap by 0.25 eV. Unless it is said below, a deep level stays put while those edges move, so its depth changes by that edge's shift.", "The defect is neutral at every Fermi level, with no level in the gap.", "At a charge of 0, it has 4 Te at 2.80 Å, where Cd had 4 Te at 2.83 Å.", "These energies put the crystal 2 meV per atom above its competing phases of other formulas, which is within the functional's error, so it is taken as level with them, which narrows the chemical potentials' range or fixes them.", "With the Fermi level at the valence-band top, the formation energy is 1.04 eV at a charge of +2. By these runs that charge is never stable, and in a larger cell the defect may not keep it."]}, "run_times": {"this_property": ["Our DFT code, r²SCAN single point, 2 runs (8 atoms): 9 s (36 k-points) and 25 s (128 k-points) on 4 vCPUs.", "Our DFT code, r²SCAN single point with band energies (8 atoms, 36 k-points, bands at 100 k-points): 13 s on 16 vCPUs (AMD EPYC).", "Our DFT code, r²SCAN single point with band energies, 4 runs (8 atoms): from 8 s (36 k-points, bands at 10 k-points) to 24 s (80 k-points, bands at 4 k-points) on 4 vCPUs (AMD EPYC), summing to 51 s.", "Our DFT code, HSE06 single point with band energies (8 atoms, 36 k-points, bands at 1 k-point): 64 s on 16 vCPUs (AMD EPYC).", "Our DFT code, r²SCAN DFPT Γ-point phonons, permittivity and Born charges with their ground state (8 atoms, 72 k-points, further k-points of its own for the field's response): 1.8 min on 16 vCPUs (AMD EPYC).", "pydefect, finite-size charge corrections, 13 runs: 1 to 3 s each on 4 vCPUs (AMD EPYC), summing to 27 s.", "Its runs, timed or not, include those on the perfect crystal, and any on an element, but not those behind its hull of competing phases."]}}